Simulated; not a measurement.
{"formula": "LuTaO4", "space_group": "C2/c", "property": "lattice thermal conductivity", "of": {"temperature_K": 300}, "method": {"name": "the phonons' Boltzmann equation with three-phonon, four-phonon and isotope scattering, and wave-like tunnelling between branches, on forces from r²SCAN", "program": "The DFT code, phono3py 4.13 and FourPhonon 1.3, with our own scripts for the force constants", "known_error": "In our test of r²SCAN near 300 K on 44 crystals that are bonded in three dimensions, it lay typically 13% above single crystals' measured values and 50% above polycrystals', and one in ten was off by a factor of 2."}, "notes": ["The crystal is taken as perfectly ordered, and any mixing of its elements on one kind of site, as in a solid solution, would usually lower the conductivity, and greatly if their masses differ widely.", "The conductivity is a mean over directions, for the perfect lattice as it is at 0 K, whether or not that survives to this temperature.", "The force constants were fitted to the forces in 118 randomly displaced supercells, with Born charges found by perturbation theory with r²SCAN.", "The strongest bonds set the cubic forces' share, which says little of a loosely held atom.", "The carriers' medians are weighted by the heat that each mode carries, and that of the free path needn't be the product of the other two. These medians follow whichever modes still carry the heat, so more scattering can raise them.", "Branches are counted from the lowest at each wavevector.", "The phonons' mesh has 770 wavevectors, and a listed mode's share of the heat is that of all its equivalent wavevectors together. The modes nearest Γ also stand for the longer waves that the mesh misses, so their shares, and those of the lowest frequencies, depend on the mesh.", "Tunnelling between branches is in the conductivity, and is left out of the shares of the heat and of the medians. Tunnelling isn't calculated again for any figure in grains, with one isotope or without four-phonon scattering.", "The grains' walls are taken to scatter every phonon.", "Wavevectors q are in the reciprocal axes of the conventional cell.", "The values leave out spin–orbit coupling.", "The remaining notes are on the crystal's structure and ground state.", "In a wide-gap oxide of Ti, V, Nb, Ta, Mo or W, the gap in r²SCAN is typically 0 to 15% below the measured edge of absorption, by our tests."], "structure": {"cell": {"a": 6.918, "b": 10.831, "c": 5.025, "beta": 131.04}, "sites": [["Lu", "4e", 0, 0.1314, 0.25], ["Ta", "4e", 0, 0.6033, 0.25], ["O", "8f", 0.1612, 0.2887, 0.6608], ["O", "8f", 0.246, 0.4684, 0.2173]], "relaxed_in": "r²SCAN", "starting_structure": "a calculated one from the Materials Project"}, "values": {"conductivity_W_per_m_K": 5.8, "conductivity_by_axis_W_per_m_K": {"a": 6.8, "b": 4.3, "c": 6.6}, "principal_conductivities_W_per_m_K": [4.3, 6.2, 6.8], "isotopically_pure_conductivity_W_per_m_K": 5.8, "conductivity_in_100_nm_grains_W_per_m_K": 4.2, "lattice_thermal_diffusivity_mm2_per_s": 2.2, "isochoric_heat_capacity_MJ_per_m3_K": 2.66, "heat_carriers": {"median_free_path_nm": 22, "median_speed_km_per_s": 2.6, "median_lifetime_ps": 8.0, "percent_of_heat_capacity_that_carries_half_the_heat": 1.2}, "frequency_below_which_heat_is_carried_cm-1": {"50%": 65, "90%": 304}, "percent_of_heat_by_frequency_cm-1": {"0 to 50": 35, "50 to 100": 33, "100 to 150": 12, "150 to 200": 4, "200 to 250": 3, "250 to 300": 2, "300 to 350": 2, "350 to 400": 2, "400 to 450": 1, "over 450": 4}, "percent_of_heat_by_branch": {"1": 17, "2": 28, "3": 24, "4": 2, "5": 3, "6": 4, "7 to 36": 23}, "modes_that_carry_the_most_heat": [{"branch": 3, "at": "q = (1/7, 0, 0)", "equivalent_wavevectors": 2, "frequency_cm-1": 52, "speed_km_per_s": 5.5, "lifetime_ps": 36, "percent_of_heat": 3.1}, {"branch": 3, "at": "q = (0, 0, 1/11)", "equivalent_wavevectors": 2, "frequency_cm-1": 44, "speed_km_per_s": 5.3, "lifetime_ps": 38, "percent_of_heat": 3.0}, {"branch": 3, "at": "q = (0, 1/5, 0)", "equivalent_wavevectors": 2, "frequency_cm-1": 31, "speed_km_per_s": 5.0, "lifetime_ps": 49, "percent_of_heat": 2.6}, {"branch": 2, "at": "q = (1/7, 0, −1/11)", "equivalent_wavevectors": 2, "frequency_cm-1": 24, "speed_km_per_s": 3.4, "lifetime_ps": 82, "percent_of_heat": 2.4}, {"branch": 2, "at": "q = (0, 0, 1/11)", "equivalent_wavevectors": 2, "frequency_cm-1": 25, "speed_km_per_s": 3.0, "lifetime_ps": 74, "percent_of_heat": 2.0}, {"branch": 2, "at": "q = (1/7, 1/5, −1/11)", "equivalent_wavevectors": 4, "frequency_cm-1": 29, "speed_km_per_s": 2.9, "lifetime_ps": 54, "percent_of_heat": 2.0}, {"branch": 3, "at": "q = (1/7, 1/5, 0)", "equivalent_wavevectors": 4, "frequency_cm-1": 57, "speed_km_per_s": 5.0, "lifetime_ps": 16, "percent_of_heat": 1.8}, {"branch": 3, "at": "q = (0, 1/5, 1/11)", "equivalent_wavevectors": 4, "frequency_cm-1": 51, "speed_km_per_s": 4.8, "lifetime_ps": 16, "percent_of_heat": 1.7}], "heat_capacity_weighted_anharmonic_linewidth_percent_of_frequency": 2.3, "cubic_forces_at_classical_thermal_displacements_percent_of_harmonic": 14, "four_phonon_percent_of_heat_carrying_phonons_scattering": 5, "tunnelling_percent_of_conductivity": 7}, "ground_state": {"method": "r²SCAN", "program": "dft", "energy_above_hull_meV_per_atom": 0, "magnetic_order": "none"}, "notes_on_the_results": {"notes": ["The direction of the lowest principal value lies along b.", "The conductivity would be 5% higher without four-phonon scattering, and 1% lower in the relaxation-time approximation.", "Our own correction for the longest sound waves, which phono3py's mesh samples poorly, gives 12% of the conductivity.", "A separate calculation of its harmonic spectrum, by frozen waves, found no imaginary mode at its own wavevectors."]}, "run_times": {"this_property": ["Drawing of randomly displaced supercells: 2 s on 4 vCPUs (AMD EPYC).", "r²SCAN single point, 108 runs: from 10 s (36 atoms, 4 k-points) to 41 s (60 atoms, 6 k-points) on 4 vCPUs (AMD EPYC), summing to 40 min.", "r²SCAN single point, 14 runs (60 atoms): from 10 s (2×2×2 k-mesh) to 22 s (12 k-points) on 16 vCPUs (AMD EPYC), summing to 3.0 min.", "r²SCAN DFPT permittivity and Born charges with their ground state (12 atoms, 75 k-points, 75-point k-mesh for the density and further k-points of its own for the field's response): 12 s on 16 vCPUs (AMD EPYC).", "phono3py and FourPhonon, phonon Boltzmann transport with three-phonon scattering and randomly sampled four-phonon processes, after a fit of force constants to given forces (12 atoms, 770 three-phonon q-points): 6.0 min on 16 vCPUs (Intel Xeon).", "Together these used 5.1 vCPU-hours."]}}